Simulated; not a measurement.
{"material": "amorphous Al₀.₅Ga₀.₅O₁.₀₉N₀.₂₇ on 4H-SiC", "family": "amorphous insulators on GaN and silicon carbide", "design": {"channel": "4H-SiC", "host": "Al", "guest": "Ga", "share": 0.5, "nitrogen": 0.2}, "what": "one cell of amorphous Al₀.₅Ga₀.₅O₁.₀₉N₀.₂₇", "formula": "Al27Ga27N14O60", "method": "Quenched from the melt with the learned potential PET-MAD, which also gave the vibrations, and relaxed with its cell in r²SCAN (our DFT code). The gap with vibrations is from one snapshot, so its difference from the gap at rest is noisy. A gap is at Γ. It passes over one filled level for every 20 anions, and up to as many empty ones that are spread over fewer than ten atoms. The optical permittivity is from r²SCAN in VASP.", "check_against_measurements": {"summary": "Barriers for holes were compared with 18 photoemission values from three groups, mostly of simple oxides on GaN. A change of insulator within one group's values was 0.63 eV off, against 1.03 eV for predicting no change, but among the metal oxides alone it was hardly better than predicting no change. Barriers for electrons failed the same check (1.6 eV off, no better than no change), and oxynitrides, the interface's own dipole and the other properties are unchecked.", "properties": {"barrier for holes": {"bar": "missed, with an error in a change of 0.63 eV, where 0.5 was allowed and predicting no change gives 1.03", "least_change_taken_as_resolved": "0.65 eV"}}, "failed": {"barrier for electrons": "an error in a change of 1.63 eV, against a bar of 0.50 and 1.60 for predicting no change"}}, "known_limit": "Against 12 measured cases on GaN and SiC, ten of this method's conduction edges were within about 0.8 eV, as often high as low. MgO's was about 3 eV too low, and that of an oxide of Al and Ti 1.5 eV too high. So a change in the barrier for electrons between insulators was no better than predicting none.", "caveats": ["By our own rule, a cell is partly crystallised if its cations' strongest Bragg peak is over half a perfect crystal's. Glassy ones have 0.15 to 0.4 of it, and some lie between.", "The hybrid's gaps of these glasses can miss those of real films by about 2 eV either way. Silica's is 9.9 eV against a measured 8.9 (Afanas'ev and Stesmans, 2000), and MgO's barriers on GaN are 2.3 eV for holes and 0.1 for electrons, against a measured 1.2 and 2.8 (Supardan and colleagues, 2019)."], "quench_ps": 14.4, "partly_crystallised": false, "density_g_cm3": 3.871, "optical_permittivity_zz": 3.224, "gap_ev": {"r2scan": 2.645, "hse06": 3.58, "dielectric_dependent_pbe0": 4.849, "dielectric_dependent_pbe0_with_vibrations": 4.856}, "cations": {"Al": {"anions_around": 4.222, "median_bond_angstrom": 1.797}, "Ga": {"anions_around": 4.037, "median_bond_angstrom": 1.899}}, "largest_force_left_ev_angstrom": 0.029, "structure_from_learned_potential": {"lattice_angstrom": [[11.741, 0.0, 0.0], [0.0, 11.741, 0.0], [0.0, 0.0, 11.741]], "sites_fractional": [["O", 0.675, 0.481, 0.7612], ["O", 0.3214, 0.0882, 0.1878], ["O", 0.4849, 0.2677, 0.1229], ["O", 0.5473, 0.4784, 0.9695], ["Al", 0.9304, 0.7712, 0.4005], ["O", 0.9909, 0.9296, 0.7449], ["Ga", 0.0182, 0.5368, 0.1071], ["Al", 0.9419, 0.6799, 0.8706], ["Al", 0.1441, 0.8451, 0.2464], ["O", 0.9315, 0.646, 0.4853], ["O", 0.315, 0.6385, 0.8562], ["O", 0.0784, 0.4343, 0.3793], ["Ga", 0.5593, 0.681, 0.0942], ["Al", 0.213, 0.781, 0.6159], ["O", 0.4166, 0.2742, 0.5603], ["Al", 0.5789, 0.0032, 0.4276], ["O", 0.1606, 0.5808, 0.204], ["O", 0.8095, 0.7362, 0.3123], ["O", 0.1307, 0.6663, 0.6704], ["Al", 0.815, 0.9942, 0.4131], ["O", 0.0796, 0.2043, 0.3335], ["Ga", 0.982, 0.0846, 0.6806], ["O", 0.7195, 0.9113, 0.7482], ["Al", 0.0377, 0.007, 0.0225], ["O", 0.305, 0.474, 0.5645], ["Ga", 0.5551, 0.2746, 0.2779], ["Al", 0.4277, 0.4091, 0.6234], ["O", 0.4539, 0.9322, 0.3703], ["Ga", 0.3793, 0.2485, 0.8347], ["N", 0.9293, 0.647, 0.028], ["O", 0.5003, 0.0437, 0.5636], ["Al", 0.3203, 0.6109, 0.4968], ["Ga", 0.8164, 0.4653, 0.6964], ["O", 0.8366, 0.7848, 0.8832], ["O", 0.7106, 0.624, 0.1203], ["Ga", 0.1683, 0.6074, 0.8182], ["O", 0.0767, 0.2025, 0.7504], ["Al", 0.5981, 0.3924, 0.8543], ["Ga", 0.533, 0.5301, 0.3783], ["O", 0.9052, 0.2923, 0.2009], ["O", 0.1232, 0.9766, 0.3208], ["N", 0.52, 0.1499, 0.3712], ["O", 0.1709, 0.2849, 0.5315], ["Al", 0.8535, 0.9359, 0.8187], ["O", 0.5647, 0.7815, 0.2189], ["Ga", 0.0488, 0.3654, 0.7601], ["Ga", 0.7722, 0.9995, 0.0591], ["N", 0.0656, 0.8901, 0.12], ["O", 0.4571, 0.1479, 0.9357], ["Ga", 0.0482, 0.3429, 0.2612], ["N", 0.3165, 0.1296, 0.729], ["Ga", 0.4649, 0.4312, 0.1096], ["O", 0.3388, 0.4488, 0.0034], ["Al", 0.9794, 0.2598, 0.0736], ["O", 0.3471, 0.7128, 0.6035], ["Al", 0.1602, 0.9856, 0.4662], ["Al", 0.5341, 0.1898, 0.5265], ["O", 0.6916, 0.6667, 0.5943], ["N", 0.8375, 0.0972, 0.7462], ["O", 0.662, 0.2401, 0.5792], ["O", 0.9115, 0.5946, 0.7473], ["N", 0.4062, 0.6393, 0.3658], ["N", 0.255, 0.2331, 0.9519], ["O", 0.5269, 0.5005, 0.5514], ["Ga", 0.6072, 0.8736, 0.8544], ["Al", 0.5998, 0.5789, 0.6663], ["O", 0.8875, 0.0771, 0.3075], ["O", 0.1752, 0.5945, 0.4536], ["Al", 0.1636, 0.4383, 0.511], ["Ga", 0.4413, 0.0159, 0.7136], ["O", 0.9351, 0.5486, 0.2488], ["N", 0.4482, 0.3854, 0.7825], ["O", 0.8915, 0.3566, 0.7737], ["Ga", 0.4319, 0.7932, 0.3142], ["Ga", 0.3993, 0.7414, 0.7581], ["O", 0.9006, 0.9901, 0.9592], ["Al", 0.599, 0.1309, 0.902], ["Al", 0.1146, 0.8782, 0.8168], ["Al", 0.7076, 0.8283, 0.2449], ["N", 0.8089, 0.4415, 0.5433], ["O", 0.1751, 0.8457, 0.4944], ["O", 0.0487, 0.7427, 0.3118], ["O", 0.932, 0.2256, 0.9466], ["Ga", 0.9475, 0.795, 0.1033], ["O", 0.6907, 0.9439, 0.3341], ["O", 0.0799, 0.7395, 0.8696], ["Al", 0.0741, 0.5876, 0.3354], ["Ga", 0.3801, 0.0775, 0.3295], ["O", 0.2334, 0.8651, 0.7338], ["Al", 0.8037, 0.1929, 0.2482], ["Ga", 0.3671, 0.1756, 0.0686], ["O", 0.1356, 0.0002, 0.9077], ["N", 0.7905, 0.8486, 0.1137], ["O", 0.0588, 0.4499, 0.6202], ["Ga", 0.1968, 0.3826, 0.9842], ["O", 0.9041, 0.2221, 0.5106], ["N", 0.1261, 0.4606, 0.8611], ["O", 0.6756, 0.2641, 0.8862], ["O", 0.4987, 0.6149, 0.7692], ["N", 0.0778, 0.3836, 0.1015], ["O", 0.5757, 0.1018, 0.7564], ["O", 0.0718, 0.0761, 0.5491], ["O", 0.6529, 0.0008, 0.9535], ["O", 0.9142, 0.9004, 0.4595], ["Al", 0.7897, 0.5969, 0.2476], ["Al", 0.4172, 0.5205, 0.882], ["Al", 0.034, 0.0796, 0.2603], ["O", 0.7416, 0.1305, 0.1308], ["Ga", 0.2846, 0.1844, 0.5785], ["N", 0.4651, 0.8792, 0.7896], ["O", 0.6202, 0.7489, 0.9627], ["O", 0.7103, 0.0282, 0.5147], ["O", 0.0416, 0.1251, 0.1166], ["N", 0.5046, 0.4235, 0.2684], ["O", 0.4256, 0.6094, 0.1163], ["O", 0.6917, 0.559, 0.3557], ["Al", 0.7652, 0.7263, 0.0102], ["Al", 0.0465, 0.2126, 0.4814], ["O", 0.2867, 0.7909, 0.2375], ["Ga", 0.309, 0.6296, 0.2217], ["Al", 0.7743, 0.2975, 0.4949], ["Ga", 0.8291, 0.2278, 0.8372], ["Ga", 0.003, 0.5973, 0.6162], ["Ga", 0.7697, 0.5821, 0.4932], ["Ga", 0.7017, 0.0602, 0.6679], ["Ga", 0.1909, 0.1329, 0.84], ["O", 0.2791, 0.0805, 0.4573], ["O", 0.7215, 0.2691, 0.3465]]}, "structure_after_r2scan": {"lattice_angstrom": [[11.725, 0.081, -0.049], [0.081, 11.829, 0.199], [-0.049, 0.199, 11.656]], "sites_fractional": [["O", 0.6744, 0.4801, 0.7619], ["O", 0.3232, 0.085, 0.1891], ["O", 0.4812, 0.2695, 0.1257], ["O", 0.5471, 0.4749, 0.9701], ["Al", 0.9291, 0.7676, 0.4001], ["O", 0.9906, 0.9344, 0.7456], ["Ga", 0.0192, 0.5363, 0.104], ["Al", 0.9402, 0.6831, 0.8686], ["Al", 0.1433, 0.8477, 0.248], ["O", 0.9275, 0.6438, 0.4881], ["O", 0.3149, 0.6381, 0.8546], ["O", 0.0805, 0.4348, 0.3777], ["Ga", 0.5599, 0.6829, 0.0953], ["Al", 0.2117, 0.7806, 0.6161], ["O", 0.4183, 0.273, 0.5587], ["Al", 0.5806, 0.9997, 0.4296], ["O", 0.1615, 0.5835, 0.1996], ["O", 0.8054, 0.7303, 0.3174], ["O", 0.1308, 0.6652, 0.6686], ["Al", 0.8142, 0.9903, 0.412], ["O", 0.0785, 0.2067, 0.335], ["Ga", 0.9808, 0.0898, 0.6805], ["O", 0.7198, 0.9178, 0.7463], ["Al", 0.0389, 0.0078, 0.0229], ["O", 0.304, 0.4725, 0.5667], ["Ga", 0.5522, 0.2743, 0.2781], ["Al", 0.4284, 0.4052, 0.6227], ["O", 0.4555, 0.9287, 0.3747], ["Ga", 0.3814, 0.2467, 0.8349], ["N", 0.9289, 0.6482, 0.0268], ["O", 0.5024, 0.0424, 0.5653], ["Al", 0.319, 0.6105, 0.498], ["Ga", 0.8159, 0.4667, 0.697], ["O", 0.8373, 0.7902, 0.8833], ["O", 0.711, 0.6233, 0.1208], ["Ga", 0.1678, 0.6076, 0.8194], ["O", 0.0773, 0.2046, 0.7483], ["Al", 0.5988, 0.3907, 0.8568], ["Ga", 0.5306, 0.528, 0.3776], ["O", 0.9039, 0.2921, 0.1975], ["O", 0.1212, 0.9785, 0.3197], ["N", 0.5203, 0.1465, 0.3702], ["O", 0.1724, 0.2857, 0.5318], ["Al", 0.853, 0.9407, 0.8191], ["O", 0.5639, 0.7813, 0.2193], ["Ga", 0.0495, 0.3653, 0.7611], ["Ga", 0.7748, 0.9978, 0.0608], ["N", 0.0697, 0.8852, 0.1147], ["O", 0.461, 0.1475, 0.9408], ["Ga", 0.0445, 0.3463, 0.2615], ["N", 0.318, 0.1302, 0.7314], ["Ga", 0.4628, 0.4332, 0.1102], ["O", 0.3376, 0.4503, 0.0034], ["Al", 0.9825, 0.2596, 0.073], ["O", 0.3457, 0.7117, 0.6027], ["Al", 0.1591, 0.9869, 0.4662], ["Al", 0.534, 0.1869, 0.5238], ["O", 0.6837, 0.6677, 0.5881], ["N", 0.8367, 0.1014, 0.7463], ["O", 0.6632, 0.2339, 0.576], ["O", 0.9092, 0.5962, 0.7484], ["N", 0.4055, 0.6386, 0.3662], ["N", 0.2562, 0.233, 0.951], ["O", 0.5253, 0.4988, 0.5517], ["Ga", 0.6102, 0.8745, 0.853], ["Al", 0.5967, 0.5777, 0.6643], ["O", 0.8861, 0.0805, 0.3107], ["O", 0.1745, 0.5941, 0.451], ["Al", 0.1637, 0.4388, 0.5112], ["Ga", 0.4425, 0.0168, 0.7159], ["O", 0.9359, 0.547, 0.2484], ["N", 0.4491, 0.3842, 0.7833], ["O", 0.8926, 0.3584, 0.7769], ["Ga", 0.432, 0.7931, 0.3157], ["Ga", 0.4006, 0.7426, 0.7576], ["O", 0.9013, 0.9914, 0.9599], ["Al", 0.6012, 0.1296, 0.9025], ["Al", 0.1152, 0.8797, 0.8178], ["Al", 0.7064, 0.8264, 0.2465], ["N", 0.8006, 0.4415, 0.5443], ["O", 0.1743, 0.8465, 0.4918], ["O", 0.0453, 0.7418, 0.3082], ["O", 0.9376, 0.2223, 0.946], ["Ga", 0.9519, 0.792, 0.1042], ["O", 0.6907, 0.9412, 0.3334], ["O", 0.0793, 0.7393, 0.8672], ["Al", 0.0758, 0.5874, 0.3307], ["Ga", 0.381, 0.0743, 0.3324], ["O", 0.2324, 0.8633, 0.7327], ["Al", 0.8008, 0.1948, 0.2452], ["Ga", 0.369, 0.175, 0.0703], ["O", 0.1367, 0.0005, 0.9067], ["N", 0.7934, 0.8459, 0.1168], ["O", 0.0578, 0.4499, 0.6192], ["Ga", 0.1982, 0.3817, 0.9842], ["O", 0.9068, 0.2281, 0.5144], ["N", 0.127, 0.4603, 0.8589], ["O", 0.6773, 0.2615, 0.8877], ["O", 0.4992, 0.6149, 0.7691], ["N", 0.0787, 0.3833, 0.1016], ["O", 0.5741, 0.1046, 0.7572], ["O", 0.0719, 0.0766, 0.5492], ["O", 0.6559, 0.9985, 0.9532], ["O", 0.9155, 0.8955, 0.4562], ["Al", 0.7895, 0.5946, 0.2492], ["Al", 0.4172, 0.5198, 0.8804], ["Al", 0.0317, 0.0855, 0.2644], ["O", 0.7425, 0.1289, 0.1288], ["Ga", 0.2864, 0.1836, 0.5779], ["N", 0.4661, 0.8777, 0.79], ["O", 0.6226, 0.7507, 0.9629], ["O", 0.7128, 0.0264, 0.5138], ["O", 0.0431, 0.1231, 0.1182], ["N", 0.4991, 0.4226, 0.2706], ["O", 0.4256, 0.6127, 0.1138], ["O", 0.6879, 0.5558, 0.3538], ["Al", 0.7677, 0.7276, 0.0122], ["Al", 0.0482, 0.2158, 0.4833], ["O", 0.2862, 0.7931, 0.2391], ["Ga", 0.3095, 0.6334, 0.2202], ["Al", 0.7741, 0.2992, 0.4939], ["Ga", 0.831, 0.2277, 0.8378], ["Ga", 0.0033, 0.5968, 0.6185], ["Ga", 0.7663, 0.5842, 0.4912], ["Ga", 0.7011, 0.0685, 0.6652], ["Ga", 0.192, 0.1336, 0.8409], ["O", 0.2788, 0.0796, 0.4592], ["O", 0.7202, 0.2709, 0.3436]]}, "run_times": ["r²SCAN and HSE06 on the channel's crystal in our DFT code (8 atoms): 8 s on 16 vCPUs (Intel Xeon).", "melt, quench and vibrations of the glass with PET-MAD, 6 runs (128 atoms): 2,276 to 3,330 s each on 4 vCPUs (AMD EPYC).", "r²SCAN relaxation of the glass in our DFT code, 6 runs (128 atoms): 139 to 602 s each on 16 vCPUs (AMD EPYC, Intel Xeon).", "levels of the glass in our DFT code, once with HSE06 and twice with dielectric-dependent PBE0, 6 runs (128 atoms): 248 to 465 s each on 16 vCPUs (AMD EPYC, Intel Xeon).", "melt and quench of the insulator on the channel with PET-MAD, 10 runs (297 atoms): 1,464 to 3,398 s each on 16 vCPUs (AMD EPYC).", "r²SCAN relaxation of the stack in our DFT code, 10 runs (393 atoms): 139 to 322 s each on 16 vCPUs (AMD EPYC, Intel Xeon)."]}